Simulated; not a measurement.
{"material": "amorphous In₀.₇Hf₀.₃O₁.₆₅ on 4H-SiC", "family": "amorphous insulators on GaN and silicon carbide", "design": {"channel": "4H-SiC", "host": "In", "guest": "Hf", "share": 0.3, "nitrogen": 0}, "what": "one cell of amorphous In₀.₇Hf₀.₃O₁.₆₅", "formula": "Hf12In28O66", "method": "Quenched from the melt with the learned potential PET-MAD, which also gave the vibrations, and relaxed with its cell in r²SCAN (our DFT code). The gap with vibrations is from one snapshot, so its difference from the gap at rest is noisy. A gap is at Γ. It passes over one filled level for every 20 anions, and up to as many empty ones that are spread over fewer than ten atoms. The optical permittivity is from r²SCAN in VASP.", "check_against_measurements": {"summary": "Barriers for holes were compared with 18 photoemission values from three groups, mostly of simple oxides on GaN. A change of insulator within one group's values was 0.63 eV off, against 1.03 eV for predicting no change, but among the metal oxides alone it was hardly better than predicting no change. Barriers for electrons failed the same check (1.6 eV off, no better than no change), and oxynitrides, the interface's own dipole and the other properties are unchecked.", "properties": {"barrier for holes": {"bar": "missed, with an error in a change of 0.63 eV, where 0.5 was allowed and predicting no change gives 1.03", "least_change_taken_as_resolved": "0.65 eV"}}, "failed": {"barrier for electrons": "an error in a change of 1.63 eV, against a bar of 0.50 and 1.60 for predicting no change"}}, "known_limit": "Against 12 measured cases on GaN and SiC, ten of this method's conduction edges were within about 0.8 eV, as often high as low. MgO's was about 3 eV too low, and that of an oxide of Al and Ti 1.5 eV too high. So a change in the barrier for electrons between insulators was no better than predicting none.", "caveats": ["By our own rule, a cell is partly crystallised if its cations' strongest Bragg peak is over half a perfect crystal's. Glassy ones have 0.15 to 0.4 of it, and some lie between.", "The hybrid's gaps of these glasses can miss those of real films by about 2 eV either way. Silica's is 9.9 eV against a measured 8.9 (Afanas'ev and Stesmans, 2000), and MgO's barriers on GaN are 2.3 eV for holes and 0.1 for electrons, against a measured 1.2 and 2.8 (Supardan and colleagues, 2019)."], "quench_ps": 13.8, "partly_crystallised": false, "density_g_cm3": 7.245, "optical_permittivity_zz": 4.132, "gap_ev": {"r2scan": 2.088, "hse06": 3.079, "dielectric_dependent_pbe0": 3.737, "dielectric_dependent_pbe0_with_vibrations": 3.534}, "cations": {"Hf": {"anions_around": 6.0, "median_bond_angstrom": 2.1}, "In": {"anions_around": 5.464, "median_bond_angstrom": 2.154}}, "largest_force_left_ev_angstrom": 0.038, "structure_from_learned_potential": {"lattice_angstrom": [[11.386, 0.0, 0.0], [0.0, 11.386, 0.0], [0.0, 0.0, 11.386]], "sites_fractional": [["O", 0.0201, 0.3225, 0.4011], ["O", 0.2411, 0.9715, 0.2276], ["O", 0.0997, 0.6595, 0.9443], ["O", 0.6658, 0.7889, 0.4326], ["O", 0.0185, 0.7133, 0.7043], ["O", 0.9079, 0.5495, 0.124], ["Hf", 0.595, 0.9935, 0.0896], ["In", 0.8769, 0.3867, 0.4861], ["In", 0.7692, 0.0222, 0.8471], ["Hf", 0.5173, 0.49, 0.3217], ["Hf", 0.2339, 0.9468, 0.4131], ["Hf", 0.1861, 0.3881, 0.4067], ["In", 0.2337, 0.4554, 0.6747], ["O", 0.7817, 0.1838, 0.7559], ["O", 0.3449, 0.0473, 0.5028], ["O", 0.1327, 0.5218, 0.2366], ["In", 0.2645, 0.6778, 0.8697], ["O", 0.9455, 0.279, 0.913], ["O", 0.274, 0.6582, 0.6783], ["In", 0.3752, 0.1715, 0.9239], ["O", 0.3808, 0.2778, 0.082], ["O", 0.6304, 0.3661, 0.2396], ["In", 0.1332, 0.7093, 0.5508], ["Hf", 0.554, 0.3876, 0.5816], ["O", 0.2374, 0.3042, 0.5512], ["O", 0.1216, 0.0833, 0.3879], ["O", 0.7625, 0.6482, 0.6447], ["O", 0.8877, 0.7647, 0.2521], ["O", 0.3255, 0.481, 0.3341], ["In", 0.5099, 0.027, 0.5858], ["In", 0.2688, 0.6612, 0.2908], ["In", 0.4223, 0.6985, 0.5718], ["O", 0.2573, 0.8723, 0.8984], ["In", 0.9954, 0.9712, 0.6311], ["O", 0.1443, 0.5241, 0.521], ["O", 0.1076, 0.7272, 0.3582], ["O", 0.4531, 0.4736, 0.1508], ["O", 0.7365, 0.3083, 0.0037], ["In", 0.0218, 0.5017, 0.9859], ["O", 0.1172, 0.0874, 0.732], ["O", 0.3025, 0.702, 0.108], ["O", 0.9969, 0.1983, 0.1901], ["In", 0.7097, 0.818, 0.6219], ["In", 0.4661, 0.6267, 0.0377], ["O", 0.8714, 0.8659, 0.5412], ["In", 0.2679, 0.1498, 0.6463], ["O", 0.6185, 0.9489, 0.9144], ["Hf", 0.5644, 0.3308, 0.0792], ["O", 0.9009, 0.5597, 0.4196], ["O", 0.4451, 0.7277, 0.8807], ["Hf", 0.783, 0.3467, 0.828], ["O", 0.6394, 0.0542, 0.449], ["O", 0.9341, 0.9441, 0.8028], ["In", 0.3173, 0.8828, 0.0875], ["O", 0.6644, 0.5947, 0.2943], ["O", 0.8816, 0.3903, 0.6694], ["O", 0.6965, 0.9921, 0.6714], ["O", 0.8996, 0.0126, 0.2779], ["O", 0.036, 0.9056, 0.0236], ["O", 0.6204, 0.7067, 0.0908], ["In", 0.7569, 0.6027, 0.0263], ["O", 0.2269, 0.285, 0.2614], ["O", 0.8285, 0.7678, 0.9784], ["O", 0.6439, 0.413, 0.7421], ["O", 0.3127, 0.7815, 0.4481], ["O", 0.4533, 0.6673, 0.2936], ["In", 0.6156, 0.211, 0.34], ["In", 0.7226, 0.6083, 0.4676], ["In", 0.4534, 0.9025, 0.8371], ["In", 0.9237, 0.5609, 0.7111], ["O", 0.1363, 0.8948, 0.5514], ["O", 0.2815, 0.2706, 0.7932], ["Hf", 0.9818, 0.6181, 0.2769], ["In", 0.812, 0.8906, 0.3729], ["O", 0.4233, 0.0132, 0.0029], ["Hf", 0.7465, 0.1411, 0.5802], ["O", 0.5902, 0.1539, 0.1595], ["Hf", 0.5953, 0.7604, 0.2562], ["O", 0.495, 0.3328, 0.4196], ["O", 0.7918, 0.2264, 0.4145], ["O", 0.7027, 0.9061, 0.2063], ["Hf", 0.9626, 0.1499, 0.3667], ["In", 0.8721, 0.208, 0.0656], ["O", 0.5281, 0.2676, 0.9069], ["In", 0.1192, 0.2838, 0.8721], ["O", 0.4145, 0.4489, 0.6769], ["O", 0.8589, 0.5155, 0.8831], ["O", 0.4835, 0.8859, 0.1804], ["O", 0.583, 0.2131, 0.6052], ["O", 0.7022, 0.4287, 0.496], ["O", 0.9207, 0.11, 0.5428], ["O", 0.1887, 0.1354, 0.9902], ["In", 0.4854, 0.4349, 0.8433], ["O", 0.4069, 0.0571, 0.7437], ["O", 0.346, 0.5165, 0.9351], ["O", 0.7944, 0.0456, 0.0305], ["In", 0.1198, 0.9966, 0.8916], ["In", 0.8771, 0.894, 0.1166], ["Hf", 0.2797, 0.4089, 0.1457], ["O", 0.0931, 0.456, 0.7894], ["O", 0.604, 0.4946, 0.9816], ["O", 0.1489, 0.3828, 0.0299], ["In", 0.979, 0.7783, 0.8833], ["O", 0.5245, 0.5659, 0.5032], ["O", 0.5168, 0.8402, 0.6459], ["In", 0.1703, 0.1341, 0.1783]]}, "structure_after_r2scan": {"lattice_angstrom": [[11.537, 0.267, 0.183], [0.267, 11.419, 0.125], [0.183, 0.125, 11.167]], "sites_fractional": [["O", 0.0243, 0.3198, 0.3893], ["O", 0.2401, 0.9912, 0.2353], ["O", 0.0998, 0.6607, 0.9325], ["O", 0.6725, 0.7857, 0.432], ["O", 0.001, 0.7153, 0.6939], ["O", 0.9125, 0.5649, 0.1208], ["Hf", 0.5881, 0.9959, 0.091], ["In", 0.88, 0.365, 0.4889], ["In", 0.7706, 0.0103, 0.8459], ["Hf", 0.5094, 0.4877, 0.3277], ["Hf", 0.2408, 0.9491, 0.4197], ["Hf", 0.1819, 0.4019, 0.4075], ["In", 0.2383, 0.4545, 0.6797], ["O", 0.774, 0.1736, 0.7517], ["O", 0.3489, 0.0487, 0.501], ["O", 0.1452, 0.525, 0.232], ["In", 0.2698, 0.6843, 0.8848], ["O", 0.9437, 0.2456, 0.9008], ["O", 0.2719, 0.6534, 0.6843], ["In", 0.3761, 0.1712, 0.9136], ["O", 0.3346, 0.2561, 0.0769], ["O", 0.6331, 0.3664, 0.2487], ["In", 0.1321, 0.7079, 0.5569], ["Hf", 0.5609, 0.3795, 0.5903], ["O", 0.2379, 0.3121, 0.5495], ["O", 0.0989, 0.0603, 0.4241], ["O", 0.7736, 0.65, 0.6357], ["O", 0.8884, 0.7721, 0.2619], ["O", 0.3236, 0.507, 0.3851], ["In", 0.5129, 0.0246, 0.5856], ["In", 0.2684, 0.6643, 0.2925], ["In", 0.4195, 0.6948, 0.5771], ["O", 0.2681, 0.8751, 0.8952], ["In", 0.0131, 0.0061, 0.6128], ["O", 0.1134, 0.5235, 0.5458], ["O", 0.1042, 0.7196, 0.3654], ["O", 0.4416, 0.4513, 0.1602], ["O", 0.7487, 0.3051, 0.0104], ["In", 0.0199, 0.5074, 0.9754], ["O", 0.1248, 0.1007, 0.7268], ["O", 0.2942, 0.7158, 0.1042], ["O", 0.0152, 0.1962, 0.1831], ["In", 0.711, 0.8169, 0.6189], ["In", 0.4661, 0.6266, 0.0594], ["O", 0.8485, 0.9449, 0.5361], ["In", 0.2755, 0.1577, 0.6421], ["O", 0.6174, 0.944, 0.9186], ["Hf", 0.5873, 0.3301, 0.0838], ["O", 0.8992, 0.5458, 0.4111], ["O", 0.4509, 0.7141, 0.8855], ["Hf", 0.7948, 0.3343, 0.8214], ["O", 0.6391, 0.0406, 0.4394], ["O", 0.9432, 0.9533, 0.7865], ["In", 0.3159, 0.8945, 0.094], ["O", 0.6562, 0.5892, 0.2969], ["O", 0.8869, 0.386, 0.6721], ["O", 0.6771, 0.9818, 0.6827], ["O", 0.8937, 0.0225, 0.2603], ["O", 0.033, 0.898, 0.0117], ["O", 0.6234, 0.7102, 0.088], ["In", 0.7596, 0.6079, 0.0157], ["O", 0.2342, 0.3029, 0.2703], ["O", 0.8275, 0.7739, 0.9662], ["O", 0.645, 0.4012, 0.752], ["O", 0.3197, 0.7836, 0.4405], ["O", 0.4517, 0.6599, 0.2649], ["In", 0.6136, 0.209, 0.3481], ["In", 0.7239, 0.5971, 0.4663], ["In", 0.4604, 0.8941, 0.8381], ["In", 0.9416, 0.5505, 0.6972], ["O", 0.1481, 0.888, 0.5689], ["O", 0.281, 0.2783, 0.7876], ["Hf", 0.9818, 0.622, 0.2768], ["In", 0.7901, 0.9141, 0.3638], ["O", 0.4235, 0.0143, 0.0047], ["Hf", 0.7574, 0.1161, 0.5756], ["O", 0.5844, 0.1561, 0.163], ["Hf", 0.5955, 0.7578, 0.2567], ["O", 0.4928, 0.334, 0.4301], ["O", 0.7907, 0.2086, 0.4007], ["O", 0.6979, 0.9002, 0.2004], ["Hf", 0.9649, 0.1502, 0.3556], ["In", 0.8827, 0.1868, 0.0672], ["O", 0.5171, 0.2762, 0.9286], ["In", 0.1138, 0.2726, 0.8643], ["O", 0.4194, 0.4492, 0.6874], ["O", 0.8586, 0.5096, 0.88], ["O", 0.4799, 0.8886, 0.1894], ["O", 0.5938, 0.2022, 0.5957], ["O", 0.7081, 0.4166, 0.5031], ["O", 0.9257, 0.1608, 0.5544], ["O", 0.1862, 0.1248, 0.9737], ["In", 0.4893, 0.4468, 0.8549], ["O", 0.4101, 0.0603, 0.7462], ["O", 0.3387, 0.513, 0.9586], ["O", 0.7885, 0.0425, 0.0285], ["In", 0.1204, 0.9914, 0.8809], ["In", 0.8778, 0.8887, 0.1112], ["Hf", 0.269, 0.4138, 0.1205], ["O", 0.0882, 0.4507, 0.7915], ["O", 0.6036, 0.4992, 0.9921], ["O", 0.1316, 0.3735, 0.0255], ["In", 0.9785, 0.7824, 0.8672], ["O", 0.5313, 0.5651, 0.5079], ["O", 0.5105, 0.8344, 0.6475], ["In", 0.1969, 0.1611, 0.1599]]}, "run_times": ["r²SCAN and HSE06 on the channel's crystal in our DFT code (8 atoms): 8 s on 16 vCPUs (Intel Xeon).", "melt, quench and vibrations of the glass with PET-MAD, 6 runs (106 atoms): 1,119 to 2,034 s each on 4 vCPUs (AMD EPYC, Intel Xeon).", "r²SCAN relaxation of the glass in our DFT code, 6 runs (106 atoms): 276 to 663 s each on 16 vCPUs (AMD EPYC, Intel Xeon).", "levels of the glass in our DFT code, once with HSE06 and twice with dielectric-dependent PBE0, 6 runs (106 atoms): 383 to 657 s each on 16 vCPUs (AMD EPYC, Intel Xeon).", "melt and quench of the insulator on the channel with PET-MAD, 10 runs (286 atoms): 1,077 to 3,033 s each on 16 vCPUs (AMD EPYC).", "r²SCAN relaxation of the stack in our DFT code, 10 runs (382 atoms): 238 to 387 s each on 16 vCPUs (AMD EPYC, Intel Xeon)."]}